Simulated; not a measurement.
{"formula": "Zr2GaN", "space_group": "R3m", "property": "Bader charges", "method": {"name": "r²SCAN, with Bader's analysis of the density", "program": "our DFT code", "known_error": "In our tests on over 100 crystals, our DFT code's and VASP's mean charges of an element differed by 0.01 e in the median, and by about 0.3 e at most, in perchlorates, where our DFT code's match a calculation with all the electrons."}, "notes": ["Sites are numbered by element in the order of the structure's list, and are given only where an element's atoms differ by 0.05 e or more.", "A Bader charge is not an oxidation state: in a salt it's usually smaller, and in an alloy it also counts how the atoms share the space.", "Our own script averages the atoms' charges, and gives any maximum of the density on a bond between two like atoms of a non-metal or metalloid to those atoms.", "Electrons between the atoms, as in an electride, count as an atom's unless the density has a maximum there."], "caution": "The crystal's structure or ground state is in some doubt; see the notes after the results.", "structure": {"cell": {"a": 3.249, "c": 21.187}, "sites": [["Zr", "3a", 0, 0, 0], ["Zr", "3a", 0, 0, 0.213], ["Ga", "3a", 0, 0, 0.4392], ["N", "3a", 0, 0, 0.6078]], "relaxed_in": "r²SCAN", "starting_structure": "a calculated one from the Alexandria database"}, "values": {"mean_charges_e": {"Zr": 1.5, "Ga": -1.05, "N": -1.94}, "charges_of_unlike_sites_e": {"Zr1": 1.58, "Zr2": 1.41}, "mean_basin_volumes_Å3": {"Zr": 14.5, "Ga": 23.3, "N": 12.2}}, "ground_state": {"method": "r²SCAN", "program": "our DFT code", "energy_above_hull_meV_per_atom": 96, "magnetic_order": "none"}, "notes_on_the_results": {"notes": ["The remaining notes are on the crystal's structure and ground state.", "Another structure of this formula, one built by analogy with a form of Zr₂InN, in space group P6_3/mmc, lies 26 meV per atom below the crystal."]}, "run_times": {"this_property": ["Our DFT code, r²SCAN single point with Bader charges (4 atoms, 3,200 k-points): 21 s on 4 vCPUs (AMD EPYC)."]}}